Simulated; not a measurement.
{"formula": "K6TeO6", "space_group": "R-3", "property": "refractive index and optical absorption", "method": {"name": "r²SCAN by independent particles, moved to HSE06's gap, without excitons, local fields, phonons or spin–orbit coupling", "program": "dft", "known_error": "In our tests on 54 crystals with direct gaps over 1.2 eV, it missed the refractive index measured below the gap by 3% on average, while Abbe numbers were about a quarter too high, and absorption near the edge was often only half the measured."}, "notes": ["If p, d or f levels of Te form a band edge, spin–orbit coupling mixes them, which can brighten a weak or forbidden transition, though not one that parity forbids.", "The onsets share the error of HSE06's gap. In our tests on 150 semiconductors to which it gave 1 to 4 eV, HSE06 missed the measured gap by 0.3 eV on average, and was up to about 1 eV too narrow in ionic ones.", "The remaining notes are on the crystal's structure and ground state.", "The gap in r²SCAN is typically 20 to 30% too narrow, by our tests."], "values": {"refractive_index_at_long_wavelengths": 1.69, "electronic_permittivity": 2.85, "refractive_index_at_589_nm": 1.72, "refractive_index_at_589_nm_by_polarisation": {"across c": 1.71, "along c": 1.74}, "birefringence_at_long_wavelengths": 0.024, "birefringence_at_589_nm": 0.029, "abbe_number": 29, "onset_of_direct_absorption_at_1_per_μm_eV": 3.98, "onset_above_band_gap_eV": 0.63, "onset_of_direct_absorption_at_10_per_μm_eV": 4.53, "direct_absorption_at_589_nm_per_μm": 0, "efficiency_of_an_ideal_solar_cell_0.5_μm_thick_by_direct_absorption_percent": 0.2}, "structure": {"cell": {"a": 10.014, "c": 7.971}, "sites": [["K", "18f", 0.0476, 0.2601, 0.6613], ["Te", "3a", 0, 0, 0], ["O", "18f", 0.0342, 0.1756, 0.1435]], "relaxed_in": "r²SCAN", "starting_structure": "a calculated one, made by putting other elements into a structure from the Materials Project or the Crystallography Open Database and relaxing it with the learned potential PET-OMat"}, "ground_state": {"method": "r²SCAN", "program": "dft", "energy_above_hull_meV_per_atom": 7, "magnetic_order": "none"}, "notes_on_the_results": {"notes": ["Every transition is moved up by 1.00 eV, which makes the least direct gap 3.38 eV, as in HSE06. The band gap in HSE06 is 3.35 eV, and without phonons nothing is absorbed between the two.", "The transition across r²SCAN's least direct gap, at Γ, is forbidden or nearly so: its Kane energy 2|p|²/m is under 0.01 eV. The first transition at that point whose mean Kane energy is 1 eV or more lies 0.60 eV higher.", "Direct absorption that is under 1 per μm, but can still matter in a thick piece, begins at the least direct gap of 3.38 eV.", "The polarisations' onsets lie close together: their spread, from where one reaches 1 per μm to where all do, is 0.06 eV.", "Up to 10 eV, the mean ε₂, smoothed by 0.1 eV, has peaks of 1.2 at 5.7 eV and 4.2 at 9.4 eV.", "The remaining notes are on the crystal's structure and ground state.", "The crystal lies 7 meV per atom above another structure of this formula, one built by analogy with a form of K₄Na₂TeO₆, in space group P2_1/c."]}, "run_times": {"this_property": ["HSE06 single point with band energies (13 atoms, 54 k-points, bands at 3 k-points): 29 s on 16 vCPUs (Intel Xeon).", "r²SCAN single point with independent-particle optics (13 atoms, 100 k-points, 100 bands, k·p interpolation between the k-points): 51 s on 4 vCPUs (Intel Xeon).", "r²SCAN single point with independent-particle optics (13 atoms, 100 k-points, 1 k-point for the optics, 21 empty bands): 19 s on 4 vCPUs (Intel Xeon).", "Together these used 12 vCPU-minutes."]}}